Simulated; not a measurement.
{"series": "Ions by the loss of H from MH2I, in the gas", "what_changes": "the central atom, M", "about": "These values are gathered from the members' own records, and the series may have further members that aren't given here. A pair of members is compared in the methods that have both. The methods disagree on it if two put it in opposite orders, each by more than any stated margin, and it's otherwise too close to tell if one is within that margin. Signs are counted likewise. A percentage is null where the mean size is within the margin. Agreement between methods doesn't show that they're right.", "quantities": [{"quantity": "the threshold at 0 K of dissociative attachment, with the electron on what is lost, in eV", "methods_and_checks": ["A threshold is the least energy that an electron has to bring for the parts at rest, with no barrier or resonance calculated, and a negative one means that the step gives out energy. Single points in PySCF, in a triple-zeta basis with diffuse functions (quadruple zeta for CCSD(T)), on ωB97X-D3(BJ) structures, with a shared spin–orbit shift and, unless the value is vertical, zero-point energy. A member may never have been made. Each ion has the lowest form that any start reached. Other isomers weren't searched for, and may lie lower. Thresholds of attachment aren't checked against measurements."], "members": [{"member": "e⁻ + BH2I → BHI + H⁻", "ωB97M-V": 3.71, "PBE0-D3(BJ)": 3.66, "r²SCAN-D4": 3.51, "B2GP-PLYP-D3(BJ)": 3.83, "CCSD(T)": 3.67}, {"member": "e⁻ + AlH2I → AlHI + H⁻", "ωB97M-V": 2.78, "PBE0-D3(BJ)": 2.69, "r²SCAN-D4": 2.63, "B2GP-PLYP-D3(BJ)": 2.88, "CCSD(T)": 2.78}, {"member": "e⁻ + GaH2I → GaHI + H⁻", "ωB97M-V": 2.48, "PBE0-D3(BJ)": 2.52, "r²SCAN-D4": 2.45, "B2GP-PLYP-D3(BJ)": 2.66, "CCSD(T)": 2.56}, {"member": "e⁻ + InH2I → InHI + H⁻", "ωB97M-V": 2.15, "PBE0-D3(BJ)": 2.16, "r²SCAN-D4": 2.07, "B2GP-PLYP-D3(BJ)": 2.25, "CCSD(T)": 2.16}, {"member": "e⁻ + CH2I → CHI + H⁻", "note": "The methods disagree on the spin of CHI: the triplet is lower in PBE0-D3(BJ) and r²SCAN-D4, by up to 0.25 eV. The relaxed CHI is taken as the singlet in every method. In the reference determinant of CCSD(T), CHI is a mixture of spins (⟨S²⟩ is 0.48, against 0.00 for a pure singlet), which makes CCSD(T) less sure.", "ωB97M-V": 3.65, "PBE0-D3(BJ)": 3.97, "r²SCAN-D4": 3.95, "B2GP-PLYP-D3(BJ)": 3.94, "CCSD(T)": 3.67}, {"member": "e⁻ + SiH2I → SiHI + H⁻", "ωB97M-V": 1.63, "PBE0-D3(BJ)": 1.98, "r²SCAN-D4": 2.04, "B2GP-PLYP-D3(BJ)": 1.99, "CCSD(T)": 1.77}, {"member": "e⁻ + GeH2I → GeHI + H⁻", "ωB97M-V": 1.13, "PBE0-D3(BJ)": 1.36, "r²SCAN-D4": 1.38, "B2GP-PLYP-D3(BJ)": 1.38, "CCSD(T)": 1.23}, {"member": "e⁻ + SnH2I → SnHI + H⁻", "ωB97M-V": 0.88, "PBE0-D3(BJ)": 1.02, "r²SCAN-D4": 1.03, "B2GP-PLYP-D3(BJ)": 0.98, "CCSD(T)": 0.87}, {"member": "e⁻ + NH2I → NHI + H⁻", "ωB97M-V": 3.3, "PBE0-D3(BJ)": 3.3, "r²SCAN-D4": 3.11, "B2GP-PLYP-D3(BJ)": 3.47, "CCSD(T)": 3.29}, {"member": "e⁻ + PH2I → PHI + H⁻", "ωB97M-V": 2.52, "PBE0-D3(BJ)": 2.53, "r²SCAN-D4": 2.42, "B2GP-PLYP-D3(BJ)": 2.65, "CCSD(T)": 2.53}, {"member": "e⁻ + AsH2I → AsHI + H⁻", "ωB97M-V": 2.15, "PBE0-D3(BJ)": 2.24, "r²SCAN-D4": 2.15, "B2GP-PLYP-D3(BJ)": 2.32, "CCSD(T)": 2.2}, {"member": "e⁻ + SbH2I → SbHI + H⁻", "ωB97M-V": 1.88, "PBE0-D3(BJ)": 1.99, "r²SCAN-D4": 1.9, "B2GP-PLYP-D3(BJ)": 2.06, "CCSD(T)": 1.94}], "agreement": {"margin": 0.05, "all methods": {"on_each_member's_sign": {"agree": 12, "disagree": 0}, "on_each_pair's_order": {"agree": 61, "disagree": 2, "too_close_to_tell": 3}}, "PBE0-D3(BJ) against ωB97M-V": {"on_each_member's_sign": {"agree": 12, "disagree": 0}, "on_each_pair's_order": {"agree": 62, "disagree": 1, "too_close_to_tell": 3}, "mean_difference": 0.0967, "mean_absolute_difference_as_percent_of_the_mean_size": 5.1, "mean_absolute_difference_in_changes_between_members_as_percent_of_their_mean_size": 15.1}, "r²SCAN-D4 against ωB97M-V": {"on_each_member's_sign": {"agree": 12, "disagree": 0}, "on_each_pair's_order": {"agree": 61, "disagree": 2, "too_close_to_tell": 3}, "mean_difference": 0.0317, "mean_absolute_difference_as_percent_of_the_mean_size": 6.7, "mean_absolute_difference_in_changes_between_members_as_percent_of_their_mean_size": 21.7}, "B2GP-PLYP-D3(BJ) against ωB97M-V": {"on_each_member's_sign": {"agree": 12, "disagree": 0}, "on_each_pair's_order": {"agree": 63, "disagree": 1, "too_close_to_tell": 2}, "mean_difference": 0.179, "mean_absolute_difference_as_percent_of_the_mean_size": 7.6, "mean_absolute_difference_in_changes_between_members_as_percent_of_their_mean_size": 8.5}, "CCSD(T) against ωB97M-V": {"on_each_member's_sign": {"agree": 12, "disagree": 0}, "on_each_pair's_order": {"agree": 63, "disagree": 0, "too_close_to_tell": 3}, "mean_difference": 0.0342, "mean_absolute_difference_as_percent_of_the_mean_size": 1.9, "mean_absolute_difference_in_changes_between_members_as_percent_of_their_mean_size": 5.6}}}, {"quantity": "the threshold at 0 K of dissociative ionisation, in eV", "methods_and_checks": ["A threshold is the least energy that an electron has to bring for the parts at rest, with no barrier or resonance calculated, and a negative one means that the step gives out energy. Single points in PySCF, in a triple-zeta basis with diffuse functions (quadruple zeta for CCSD(T)), on ωB97X-D3(BJ) structures, with a shared spin–orbit shift and, unless the value is vertical, zero-point energy. A member may never have been made. Each ion has the lowest form that any start reached. Other isomers weren't searched for, and may lie lower. The check that follows covers only the members that are marked as within it. On 16 measured thresholds of dissociative ionisation (of halomethanes, three hydrides and three carbonyls), ωB97M-V is off by a mean of 0.25 eV (2.1%), which passes the limit of 3% that was set beforehand, as do its trends."], "members": [{"member": "e⁻ + BH2I → BHI⁺ + H + 2 e⁻", "ωB97M-V": 11.68, "PBE0-D3(BJ)": 11.66, "r²SCAN-D4": 11.67, "B2GP-PLYP-D3(BJ)": 11.57, "CCSD(T)": 11.64}, {"member": "e⁻ + AlH2I → AlHI⁺ + H + 2 e⁻", "ωB97M-V": 10.58, "PBE0-D3(BJ)": 10.5, "r²SCAN-D4": 10.58, "B2GP-PLYP-D3(BJ)": 10.47, "CCSD(T)": 10.61}, {"member": "e⁻ + GaH2I → GaHI⁺ + H + 2 e⁻", "ωB97M-V": 10.42, "PBE0-D3(BJ)": 10.32, "r²SCAN-D4": 10.44, "B2GP-PLYP-D3(BJ)": 10.29, "CCSD(T)": 10.43}, {"member": "e⁻ + InH2I → InHI⁺ + H + 2 e⁻", "ωB97M-V": 9.96, "PBE0-D3(BJ)": 9.82, "r²SCAN-D4": 9.91, "B2GP-PLYP-D3(BJ)": 9.78, "CCSD(T)": 9.93}, {"member": "e⁻ + CH2I → CHI⁺ + H + 2 e⁻", "ωB97M-V": 13.05, "PBE0-D3(BJ)": 13.02, "r²SCAN-D4": 13.02, "B2GP-PLYP-D3(BJ)": 12.9, "CCSD(T)": 12.91}, {"member": "e⁻ + SiH2I → SiHI⁺ + H + 2 e⁻", "ωB97M-V": 11.19, "PBE0-D3(BJ)": 11.21, "r²SCAN-D4": 11.26, "B2GP-PLYP-D3(BJ)": 11.14, "CCSD(T)": 11.26}, {"member": "e⁻ + GeH2I → GeHI⁺ + H + 2 e⁻", "ωB97M-V": 10.83, "PBE0-D3(BJ)": 10.77, "r²SCAN-D4": 10.85, "B2GP-PLYP-D3(BJ)": 10.73, "CCSD(T)": 10.88}, {"member": "e⁻ + SnH2I → SnHI⁺ + H + 2 e⁻", "ωB97M-V": 10.33, "PBE0-D3(BJ)": 10.2, "r²SCAN-D4": 10.26, "B2GP-PLYP-D3(BJ)": 10.14, "CCSD(T)": 10.31}, {"member": "e⁻ + NH2I → NHI⁺ + H + 2 e⁻", "note": "The singlet of NHI⁺ lies too close to its triplet to be sure of its spin.", "ωB97M-V": 13.63, "PBE0-D3(BJ)": 13.41, "r²SCAN-D4": 13.28, "B2GP-PLYP-D3(BJ)": 13.49, "CCSD(T)": 13.57}, {"member": "e⁻ + AsH2I → AsHI⁺ + H + 2 e⁻", "ωB97M-V": 11.42, "PBE0-D3(BJ)": 11.35, "r²SCAN-D4": 11.41, "B2GP-PLYP-D3(BJ)": 11.26, "CCSD(T)": 11.34}, {"member": "e⁻ + SbH2I → SbHI⁺ + H + 2 e⁻", "ωB97M-V": 10.81, "PBE0-D3(BJ)": 10.7, "r²SCAN-D4": 10.76, "B2GP-PLYP-D3(BJ)": 10.61, "CCSD(T)": 10.7}], "agreement": {"margin": 0.05, "all methods": {"on_each_member's_sign": {"agree": 11, "disagree": 0}, "on_each_pair's_order": {"agree": 54, "disagree": 0, "too_close_to_tell": 1}}, "PBE0-D3(BJ) against ωB97M-V": {"on_each_member's_sign": {"agree": 11, "disagree": 0}, "on_each_pair's_order": {"agree": 54, "disagree": 0, "too_close_to_tell": 1}, "mean_difference": -0.0855, "mean_absolute_difference_as_percent_of_the_mean_size": 0.8, "mean_absolute_difference_in_changes_between_members_as_percent_of_their_mean_size": 6.0}, "r²SCAN-D4 against ωB97M-V": {"on_each_member's_sign": {"agree": 11, "disagree": 0}, "on_each_pair's_order": {"agree": 54, "disagree": 0, "too_close_to_tell": 1}, "mean_difference": -0.0418, "mean_absolute_difference_as_percent_of_the_mean_size": 0.5, "mean_absolute_difference_in_changes_between_members_as_percent_of_their_mean_size": 8.0}, "B2GP-PLYP-D3(BJ) against ωB97M-V": {"on_each_member's_sign": {"agree": 11, "disagree": 0}, "on_each_pair's_order": {"agree": 54, "disagree": 0, "too_close_to_tell": 1}, "mean_difference": -0.138, "mean_absolute_difference_as_percent_of_the_mean_size": 1.2, "mean_absolute_difference_in_changes_between_members_as_percent_of_their_mean_size": 4.1}, "CCSD(T) against ωB97M-V": {"on_each_member's_sign": {"agree": 11, "disagree": 0}, "on_each_pair's_order": {"agree": 54, "disagree": 0, "too_close_to_tell": 1}, "mean_difference": -0.0291, "mean_absolute_difference_as_percent_of_the_mean_size": 0.5, "mean_absolute_difference_in_changes_between_members_as_percent_of_their_mean_size": 6.2}}}, {"quantity": "the threshold at 0 K of dissociative attachment, with the electron on what remains, in eV", "methods_and_checks": ["A threshold is the least energy that an electron has to bring for the parts at rest, with no barrier or resonance calculated, and a negative one means that the step gives out energy. Single points in PySCF, in a triple-zeta basis with diffuse functions (quadruple zeta for CCSD(T)), on ωB97X-D3(BJ) structures, with a shared spin–orbit shift and, unless the value is vertical, zero-point energy. A member may never have been made. Each ion has the lowest form that any start reached. Other isomers weren't searched for, and may lie lower. Thresholds of attachment aren't checked against measurements."], "members": [{"member": "e⁻ + BH2I → BHI⁻ + H", "ωB97M-V": 3.24, "PBE0-D3(BJ)": 3.24, "r²SCAN-D4": 3.27, "B2GP-PLYP-D3(BJ)": 3.32, "CCSD(T)": 3.18}, {"member": "e⁻ + AlH2I → AlHI⁻ + H", "ωB97M-V": 1.59, "PBE0-D3(BJ)": 1.5, "r²SCAN-D4": 1.64, "B2GP-PLYP-D3(BJ)": 1.64, "CCSD(T)": 1.6}, {"member": "e⁻ + GaH2I → GaHI⁻ + H", "ωB97M-V": 1.02, "PBE0-D3(BJ)": 1.0, "r²SCAN-D4": 1.07, "B2GP-PLYP-D3(BJ)": 1.07, "CCSD(T)": 1.06}, {"member": "e⁻ + InH2I → InHI⁻ + H", "ωB97M-V": 0.58, "PBE0-D3(BJ)": 0.5, "r²SCAN-D4": 0.54, "B2GP-PLYP-D3(BJ)": 0.47, "CCSD(T)": 0.52}, {"member": "e⁻ + CH2I → CHI⁻ + H", "ωB97M-V": 2.72, "PBE0-D3(BJ)": 2.71, "r²SCAN-D4": 2.69, "B2GP-PLYP-D3(BJ)": 2.73, "CCSD(T)": 2.68}, {"member": "e⁻ + SiH2I → SiHI⁻ + H", "ωB97M-V": 0.99, "PBE0-D3(BJ)": 0.97, "r²SCAN-D4": 1.04, "B2GP-PLYP-D3(BJ)": 1.05, "CCSD(T)": 1.01}, {"member": "e⁻ + GeH2I → GeHI⁻ + H", "ωB97M-V": 0.37, "PBE0-D3(BJ)": 0.36, "r²SCAN-D4": 0.4, "B2GP-PLYP-D3(BJ)": 0.4, "CCSD(T)": 0.4}, {"member": "e⁻ + SnH2I → SnHI⁻ + H", "ωB97M-V": 0.04, "PBE0-D3(BJ)": -0.02, "r²SCAN-D4": 0.02, "B2GP-PLYP-D3(BJ)": -0.04, "CCSD(T)": 0.0}, {"member": "e⁻ + NH2I → NHI⁻ (as loosely held pieces) + H", "note": "NHI⁻ has 1 stretched or broken N–I bond (3.75 Å). Without the long bond, its pieces are NH (Hirshfeld charge -0.13) and I (Hirshfeld charge -0.87). So this value isn't comparable with an intact ion's. The singlet of NHI⁻ lies too close to its triplet to be sure of its spin.", "ωB97M-V": 2.41, "PBE0-D3(BJ)": 2.32, "r²SCAN-D4": 2.27, "B2GP-PLYP-D3(BJ)": 2.33, "CCSD(T)": 2.41}, {"member": "e⁻ + AsH2I → AsHI⁻ + H", "ωB97M-V": 1.18, "PBE0-D3(BJ)": 1.18, "r²SCAN-D4": 1.22, "B2GP-PLYP-D3(BJ)": 1.18, "CCSD(T)": 1.18}, {"member": "e⁻ + SbH2I → SbHI⁻ + H", "ωB97M-V": 0.84, "PBE0-D3(BJ)": 0.84, "r²SCAN-D4": 0.89, "B2GP-PLYP-D3(BJ)": 0.85, "CCSD(T)": 0.85}], "agreement": {"margin": 0.05, "all methods": {"on_each_member's_sign": {"agree": 10, "disagree": 0, "too_close_to_tell": 1}, "on_each_pair's_order": {"agree": 54, "disagree": 0, "too_close_to_tell": 1}}, "PBE0-D3(BJ) against ωB97M-V": {"on_each_member's_sign": {"agree": 10, "disagree": 0, "too_close_to_tell": 1}, "on_each_pair's_order": {"agree": 54, "disagree": 0, "too_close_to_tell": 1}, "mean_difference": -0.0345, "mean_absolute_difference_as_percent_of_the_mean_size": 2.5, "mean_absolute_difference_in_changes_between_members_as_percent_of_their_mean_size": 3.6}, "r²SCAN-D4 against ωB97M-V": {"on_each_member's_sign": {"agree": 10, "disagree": 0, "too_close_to_tell": 1}, "on_each_pair's_order": {"agree": 54, "disagree": 0, "too_close_to_tell": 1}, "mean_difference": 0.00636, "mean_absolute_difference_as_percent_of_the_mean_size": 3.5, "mean_absolute_difference_in_changes_between_members_as_percent_of_their_mean_size": 5.2}, "B2GP-PLYP-D3(BJ) against ωB97M-V": {"on_each_member's_sign": {"agree": 10, "disagree": 0, "too_close_to_tell": 1}, "on_each_pair's_order": {"agree": 54, "disagree": 0, "too_close_to_tell": 1}, "mean_difference": 0.00182, "mean_absolute_difference_as_percent_of_the_mean_size": 3.7, "mean_absolute_difference_in_changes_between_members_as_percent_of_their_mean_size": 6.2}, "CCSD(T) against ωB97M-V": {"on_each_member's_sign": {"agree": 10, "disagree": 0, "too_close_to_tell": 1}, "on_each_pair's_order": {"agree": 54, "disagree": 0, "too_close_to_tell": 1}, "mean_difference": -0.00818, "mean_absolute_difference_as_percent_of_the_mean_size": 2.1, "mean_absolute_difference_in_changes_between_members_as_percent_of_their_mean_size": 3.5}}}]}